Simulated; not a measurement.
{"formula": "H3O2", "space_group": "C2/c", "property": "phonon spectrum", "method": {"name": "harmonic phonons by finite displacements in r²SCAN+rVV10", "program": "The DFT code for the forces and phonopy 4.13 for the interpolation, with our own scripts for the force constants and sums", "known_error": "In our tests of r²SCAN on insulators without moments, the highest optical frequency at Γ, without any longitudinal shift, was typically 1.3% from the measured one (91 crystals) and the entropy at 298 K 1.2% (62), with nine in ten within about 6 and 4%, but one soft polar mode was 30% too low."}, "notes": ["The force constants are from frozen waves at 6 distinct wavevectors, on a superlattice that is at least 8 Å across.", "The LO–TO splitting is from Born charges and ε∞ found by perturbation theory with r²SCAN.", "The optical frequencies at Γ are without the shift of the longitudinal modes.", "The sums over the modes are given whether or not the crystal survives to each temperature, and leave out anharmonicity and thermal expansion.", "The low modes, which move whole molecules or free atoms against one another, weren't tested against measurement.", "An instability between the calculated wavevectors could be missed, as could a weak one to a uniform strain.", "The Debye temperature is that of a Debye spectrum with the same mean frequency, and can lie far from the usual one, which rests on the sound waves.", "The dispersion's lines are in the reciprocal axes of the conventional cell, and run from Γ up to the wave that doubles the primitive cell. A point with * is interpolated, which is least sure for the lowest branches, and can make a real mode imaginary. At ζ = 0 the longitudinal modes have their shift for that direction. On a superlattice under 10 Å across, a low mode with * can be off by half or more, as one was in our test of HfVGe.", "Wavevectors q are in the reciprocal axes of the conventional cell. After ≡ comes the shortest equivalent one.", "The remaining notes are on the crystal's structure and ground state.", "In a crystal of molecules, the gap in r²SCAN+rVV10 was typically 35 to 45% narrower than by G₀W₀ in our tests."], "caution": "Some of these results are doubtful; see the notes after them.", "values": {"has_imaginary_modes": false, "highest_frequency_cm-1": 3484, "optical_frequencies_at_gamma_cm-1": [69, 83, 95, 110, 115, 126, 149, 161, 166, 234, 240, 251, 262, 314, 358, 377, 388, 393, 424, 636, 650, 666, 676, 705, 705, 706, 713, 800, 900, 938, 941, 949, 969, 999, 1021, 1044, 1080, 1455, 1456, 1575, 1593, 1601, 1632, 1664, 1724, 2966, 2990, 3017, 3043, 3110, 3114, 3304, 3345, 3387, 3392, 3401, 3431], "highest_longitudinal_frequency_at_gamma_cm-1": 3484, "frequencies_at_zone_boundary_cm-1": {"q = (1/2, 1/2, 0)": [43, 52, 60, 68, 94, 96, 105, 119, 138, 144, 164, 178, 215, 224, 249, 263, 341, 351, 371, 395, 408, 414, 629, 646, 664, 688, 702, 705, 712, 715, 834, 900, 939, 945, 966, 973, 995, 1033, 1052, 1076, 1456, 1457, 1579, 1591, 1606, 1631, 1677, 1702, 2962, 2998, 3054, 3109, 3111, 3140, 3300, 3357, 3385, 3390, 3438, 3446], "q = (1/2, 1/2, 1/2)": [62, 69, 76, 99, 106, 107, 126, 140, 140, 151, 176, 193, 226, 237, 267, 270, 314, 330, 344, 351, 398, 400, 645, 656, 696, 710, 734, 742, 746, 750, 864, 898, 904, 931, 941, 946, 972, 982, 1012, 1015, 1473, 1480, 1586, 1613, 1629, 1647, 1666, 1676, 2959, 2979, 3008, 3046, 3242, 3245, 3248, 3276, 3394, 3396, 3406, 3419], "q = (1, 0, 0) ≡ (0, 1, 0)": [63, 71, 76, 89, 92, 97, 112, 122, 139, 147, 178, 182, 191, 197, 267, 286, 311, 327, 375, 408, 411, 415, 606, 644, 661, 689, 696, 712, 729, 740, 851, 892, 909, 942, 955, 983, 1016, 1040, 1049, 1076, 1454, 1459, 1583, 1587, 1621, 1642, 1657, 1694, 2950, 3011, 3036, 3106, 3109, 3166, 3295, 3364, 3382, 3389, 3407, 3476], "q = (1, 0, 1/2)": [71, 71, 82, 82, 120, 120, 129, 129, 142, 142, 180, 180, 210, 210, 313, 313, 327, 327, 352, 352, 370, 370, 659, 659, 682, 682, 742, 742, 757, 757, 897, 897, 902, 902, 948, 948, 983, 983, 1014, 1014, 1478, 1478, 1609, 1609, 1625, 1625, 1666, 1666, 2967, 2967, 3020, 3020, 3250, 3250, 3261, 3261, 3390, 3390, 3419, 3419], "q = (0, 0, 1/2)": [74, 74, 83, 83, 90, 90, 139, 139, 148, 148, 202, 202, 228, 228, 264, 264, 278, 278, 386, 386, 393, 393, 677, 677, 682, 682, 730, 730, 743, 743, 868, 868, 922, 922, 949, 949, 977, 977, 1011, 1011, 1474, 1474, 1590, 1590, 1654, 1654, 1674, 1674, 2969, 2969, 3040, 3040, 3236, 3236, 3265, 3265, 3399, 3399, 3407, 3407]}, "dispersion_cm-1": {"(ζ, 0, 0)": {"ζ = 0": [0, 0, 0, 69, 83, 95, 110, 115, 126, 152, 161, 165, 234, 240, 262, 280, 314, 358, 382, 388, 393, 424, 636, 650, 666, 676, 705, 706, 713, 714, 828, 900, 938, 949, 969, 969, 999, 1021, 1044, 1080, 1455, 1458, 1578, 1593, 1601, 1632, 1664, 1724, 2966, 3017, 3043, 3104, 3114, 3179, 3304, 3345, 3387, 3401, 3411, 3431], "ζ = 1/2*": [36, 52, 72, 77, 91, 92, 107, 112, 125, 149, 161, 179, 208, 216, 267, 281, 314, 362, 366, 395, 409, 415, 626, 648, 676, 680, 696, 704, 711, 724, 845, 895, 922, 953, 957, 990, 990, 1033, 1049, 1077, 1457, 1457, 1578, 1596, 1600, 1637, 1672, 1704, 2959, 3029, 3030, 3106, 3113, 3169, 3297, 3352, 3384, 3399, 3405, 3454], "ζ = 1": [63, 71, 76, 89, 92, 97, 112, 122, 139, 147, 178, 182, 191, 197, 267, 286, 311, 327, 375, 408, 411, 415, 606, 644, 661, 689, 696, 712, 729, 740, 851, 892, 909, 942, 955, 983, 1016, 1040, 1049, 1076, 1454, 1459, 1583, 1587, 1621, 1642, 1657, 1694, 2950, 3011, 3036, 3106, 3109, 3166, 3295, 3364, 3382, 3389, 3407, 3476]}, "(0, ζ, 0)": {"ζ = 0": [0, 0, 0, 69, 83, 95, 110, 115, 126, 149, 161, 166, 234, 251, 262, 279, 314, 363, 377, 388, 402, 424, 636, 650, 666, 680, 705, 705, 708, 713, 800, 931, 938, 941, 949, 999, 1007, 1021, 1044, 1084, 1455, 1456, 1575, 1593, 1601, 1632, 1664, 1724, 2966, 2990, 3017, 3110, 3110, 3114, 3304, 3362, 3387, 3392, 3431, 3484], "ζ = 1/2*": [31, 55, 67, 81, 84, 89, 112, 119, 130, 144, 162, 181, 213, 230, 251, 286, 322, 346, 370, 403, 405, 420, 621, 646, 656, 688, 701, 708, 719, 728, 821, 918, 922, 944, 950, 993, 1007, 1033, 1048, 1080, 1454, 1458, 1579, 1590, 1611, 1634, 1661, 1711, 2954, 3012, 3016, 3109, 3109, 3138, 3301, 3365, 3385, 3389, 3420, 3480], "ζ = 1": [63, 71, 76, 89, 92, 97, 112, 122, 139, 147, 178, 182, 191, 197, 267, 286, 311, 327, 375, 408, 411, 415, 606, 644, 661, 689, 696, 712, 729, 740, 851, 892, 909, 942, 955, 983, 1016, 1040, 1049, 1076, 1454, 1459, 1583, 1587, 1621, 1642, 1657, 1694, 2950, 3011, 3036, 3106, 3109, 3166, 3295, 3364, 3382, 3389, 3407, 3476]}, "(0, 0, ζ)": {"ζ = 0": [0, 0, 0, 69, 83, 95, 110, 115, 127, 158, 161, 165, 234, 240, 251, 262, 314, 358, 388, 388, 393, 424, 637, 650, 666, 676, 705, 706, 707, 713, 802, 900, 938, 942, 949, 969, 999, 1021, 1044, 1080, 1455, 1462, 1582, 1593, 1601, 1632, 1664, 1724, 2966, 3017, 3043, 3056, 3114, 3217, 3304, 3345, 3387, 3401, 3406, 3431], "ζ = 1/4*": [33, 54, 61, 72, 100, 102, 113, 131, 145, 163, 163, 189, 228, 238, 243, 257, 300, 326, 377, 387, 402, 412, 667, 670, 676, 682, 703, 710, 718, 731, 813, 904, 918, 945, 956, 960, 991, 1009, 1013, 1046, 1464, 1468, 1590, 1597, 1604, 1650, 1672, 1704, 2968, 2985, 3037, 3059, 3155, 3232, 3290, 3318, 3387, 3402, 3403, 3424], "ζ = 1/2": [74, 74, 83, 83, 90, 90, 139, 139, 148, 148, 202, 202, 228, 228, 264, 264, 278, 278, 386, 386, 393, 393, 677, 677, 682, 682, 730, 730, 743, 743, 868, 868, 922, 922, 949, 949, 977, 977, 1011, 1011, 1474, 1474, 1590, 1590, 1654, 1654, 1674, 1674, 2969, 2969, 3040, 3040, 3236, 3236, 3265, 3265, 3399, 3399, 3407, 3407]}}, "density_of_states": {"bin_width_cm-1": 200, "percent_of_modes": [20, 14, 2, 13, 12, 5, 0, 6, 8, 0, 0, 0, 0, 0, 3, 6, 8, 3]}, "mean_frequency_cm-1": 1185, "mean_frequency_by_element_cm-1": {"H": 1704, "O": 405}, "debye_temperature_of_the_mean_frequency_K": 2273, "widest_gap_cm-1": 1226, "branch_groups": [{"branches": 22, "range_cm-1": [0, 424], "kinetic_energy_percent": {"O": 92}}, {"branches": 8, "range_cm-1": [606, 764], "kinetic_energy_percent": {"H": 96}}, {"branches": 10, "range_cm-1": [800, 1084], "kinetic_energy_percent": {"H": 76, "O": 24}}, {"branches": 2, "range_cm-1": [1454, 1481], "kinetic_energy_percent": {"H": 94}}, {"branches": 6, "range_cm-1": [1575, 1724], "kinetic_energy_percent": {"H": 94}}, {"branches": 8, "range_cm-1": [2950, 3365], "kinetic_energy_percent": {"H": 93}}, {"branches": 4, "range_cm-1": [3382, 3484], "kinetic_energy_percent": {"H": 94}}], "zero_point_energy_meV_per_atom": 220.3, "vibrational_free_energy_meV_per_atom": {"50 K": 220, "100 K": 219, "200 K": 212, "298 K": 202, "600 K": 149, "1000 K": 41}, "vibrational_entropy_J_per_K_mol_atoms": {"50 K": 1.3, "100 K": 3.9, "200 K": 8.4, "298 K": 12.2, "600 K": 21.3, "1000 K": 30.1}, "isochoric_heat_capacity_J_per_K_mol_atoms": {"50 K": 2.4, "100 K": 5.0, "200 K": 8.2, "298 K": 10.7, "600 K": 15.5, "1000 K": 18.9}, "isochoric_specific_heat_at_298_K_J_per_g_K": 1.52, "mean_on_site_force_constant_N_per_m": {"H": 243, "O": 486}, "rms_displacement_along_one_axis_at_298_K_Å": {"H": 0.222, "O": 0.199}, "rms_displacement_along_one_axis_at_0_K_Å": {"H": 0.137, "O": 0.082}, "rms_displacement_by_axis_at_298_K_Å": {"H": {"a": 0.226, "b": 0.234, "c": 0.204}, "O": {"a": 0.2, "b": 0.215, "c": 0.176}}}, "structure": {"cell": {"a": 8.556, "b": 9.246, "c": 4.324, "beta": 116.48}, "sites": [["H", "8f", 0.1069, 0.1365, 0.0758], ["H", "8f", 0.114, 0.3349, 0.6106], ["H", "8f", 0.185, 0.4735, 0.486], ["O", "8f", 0.0105, 0.1738, 0.5923], ["O", "8f", 0.1948, 0.4175, 0.6891]], "relaxed_in": "r²SCAN+rVV10", "starting_structure": "a calculated one from the Materials Cloud three-dimensional crystals database, as copied in the data set Massive Atomic Diversity"}, "ground_state": {"method": "r²SCAN+rVV10", "program": "dft", "energy_above_hull_meV_per_atom": 103, "magnetic_order": "none"}, "notes_on_the_results": {"notes": ["The zone's boundary is listed only where a wave doubles the cell. The softest mode there has 92% of its kinetic energy on O.", "The displacements are rough, since they rest on long waves that slide layers, chains or molecules past one another."]}, "run_times": {"this_property": ["r²SCAN+rVV10 single point, 33 runs (20 atoms, 64 k-points): 6 to 20 s each on 4 vCPUs, summing to 8.2 min.", "r²SCAN+rVV10 single point, 106 runs (40 atoms, 32 k-points): 4 to 16 s each on 16 vCPUs, summing to 16 min.", "r²SCAN DFPT permittivity and Born charges with their ground state (20 atoms, 75 k-points, further k-points of its own for the field's response): 10 s on 16 vCPUs (Intel Xeon).", "phonopy, phonon spectrum and thermal properties from given force constants (20 atoms): 9 s on 4 vCPUs (AMD EPYC).", "phonopy, phonon density of states from given force constants (20 atoms): 3 s on 4 vCPUs (AMD EPYC).", "phonopy, phonon dispersion from given force constants (20 atoms): 1 s on 4 vCPUs (AMD EPYC).", "Together these used 4.9 vCPU-hours."]}}